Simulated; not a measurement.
{"film": "amorphous In–Ga–Zn oxide (In:Ga:Zn = 3:1:1)", "defect": "an oxygen vacancy", "method": "Plane-wave PAW DFT in VASP 6.6.1, with the potentials In_d, Ga_d_GW, Zn, O and H, at 450 eV, in a periodic amorphous cell of about 72 metal atoms, made self-consistent at the one k-point (¼, ¼, ¼). Each run begins with a rough one in PBEsol, which in a charged cell gives a BRMIX warning, as it starts from neutral atoms. Every run is a single point at a structure that r²SCAN relaxed in our DFT code, in a cell that a learned potential had quenched. A defect's structure is a minimum from a search about one site. It needn't be the lowest there, nor its charge the stable one. The cell has one defect for about 100 O, and a uniform background cancels any charge. Its O are matched to the perfect film's by the least movement, which also names any vacant site, and a distance from the defect is from the nearest of that site and its H. r²SCAN and LAK are meta-GGAs, and HSE06 is a screened hybrid. A shift is a core electron's binding energy, as XPS sees it, less its element's mean in the perfect cell. An initial-state shift has no hole, and is that of the depth of r²SCAN's 1s level, for the metals too. A shift with the hole comes from the cost in total energy of taking an electron from one atom's O 1s, In 3d, Ga 2p or Zn 2p shell and out of the cell, while the valence electrons relax, without spin, and the atoms and the other core electrons are held. That cost less the 1s level's depth is set against its mean over eight O, or two atoms of that metal, drawn at random from the perfect cell, and the difference is added to the initial-state shift. A defect's cell is aligned with the perfect one on the levels of the half of the atoms that lie furthest from the defect. The atoms described are any hydroxyl's O, the nearest metal to any H on metal and, where electrons are trapped, the nearby metal or pair of metals whose spheres gain most s electrons in r²SCAN. Beside an H, those must also match the metals that hold the electrons in our DFT code. If that leaves no O or no metal, the most changed one is added, which is that within 4 Å whose 1s level the defect moves most, up or down. In, Ga and Zn count as bonded to O within 2.65, 2.35 and 2.5 Å, and to H within 2.45, 2.2 and 2.25, and H to O within 1.3.", "film's_making": "The film is modelled by 8 cubic, periodic and stoichiometric cells of 168 atoms, with no surface and no hydrogen of their own. A learned potential cooled each from a melt, at 10 K/ps from 1,900 to 700 K, at no pressure. r²SCAN relaxed the cells to zero pressure, though a cube keeps a shear stress of about 1 GPa, and aged them: it put a vacancy (neutral, and +2) or a proton at each O, or a hydride beside each metal atom, relaxed, undid that and relaxed again, and kept any form that was over 0.04 eV lower with no O–O or metal–metal bond. A wider search can still find lower ones. A sputtered or ALD film isn't made so, and its structure may differ.", "known_errors": "An initial-state shift can have the wrong sign beside a defect: in our first 450 or so defects, r²SCAN's hole added 0.4 to 1.0 eV at a hydroxyl, and took 0.3 to 1.0 eV from a metal with trapped electrons, 0.2 ± 0.1 from a hydride's metal and 0.1 ± 0.2 from an O beside a vacancy. Beside a charged defect that was alone, with no free carriers, the shifts would be roughly 0.2 eV higher for each positive charge and lower for each negative one, which can be 100% of them, and that isn't added. The few drawn atoms leave the zero of the shifts with a hole unsure by about 0.04 eV, or 8% of a shift of 0.5 eV. In five defects' cells, a cutoff of 600 eV or four k-points moved r²SCAN's shifts by at most 0.01 eV, or 2% of their mean size. Between gases, such shifts were within about 5% of those of PySCF with all electrons, though each metal had only two or three gases. No larger cell was tried, and no second code has repeated a film.", "lab_check": "Against hydroxyls' measured O 1s shifts in eight crystalline hydroxides and oxyhydroxides, r²SCAN's were 14% (0.16 eV) off on average, mostly too small, which passes our bar of 25%. LAK's and HSE06's were 12% off. In amorphous InGaZnO₄, ZnGa₂O₄ and ZnAl₂O₄, seven separations of O 1s from a metal's line, less the same in that metal's own oxide, were 92% (0.23 eV) off in r²SCAN, which misses that bar, though the sources themselves scatter by 0.1 to 0.3 eV. The shifts of metal–metal bonds in GaSe and InSe had the right sign and were 33% too small, but are too few for a test. No shift at a vacancy or a hydride was checked.", "series": "XPS shifts: oxygen vacancies in amorphous In–Ga–Zn oxide (In:Ga:Zn = 3:1:1)", "cell": {"name": "cell 6, site 158", "atoms_with_no_defect": "In42 Ga14 Zn14 O98", "side_Å": 13.04, "film's_density_g/cm³": 6.27}, "charge": "0", "metals_about_the_vacant_site_in_the_perfect_film": "In2Ga", "atoms_within_4_Å_of_the_defect_or_described_below,_by_their_numbers_in_this_cell,_xyz_in_Å": "the vacant site: 0.00 0.00 0.00; In 39: 1.09 -0.28 -1.17; Ga 53: 0.66 1.05 1.20; In 12: -0.20 -2.03 0.91; O 161: -1.35 0.58 -2.05; O 127: -0.89 1.11 2.22; O 118: 1.74 -2.10 0.22; O 129: -2.20 -1.68 0.45; O 154: 1.13 2.75 0.72; O 82: 2.27 0.57 1.99; In 17: -2.65 -0.79 -1.36; O 90: 1.12 -2.08 -2.28; O 126: 3.05 0.83 -0.91; O 140: 1.31 0.64 -3.08; Zn 57: 3.03 -1.12 1.23; In 40: -2.21 2.40 -1.32; Ga 47: -2.19 2.32 1.67; O 164: -3.30 1.52 0.39; O 72: -0.30 -2.27 2.93; Zn 56: 2.99 2.44 0.28; O 146: -1.62 3.59 0.37; O 79: -0.50 -3.93 -0.14", "atoms": [{"line": "O 1s of atom 161", "is": "the most changed O within 4 Å", "neighbours_(and_how_many_O_each_metal_has)": "In at 2.01 Å (4 O), In at 2.14 Å (5 O), In at 2.24 Å (6 O)", "from_the_defect_Å": 2.52, "in_the_perfect_film": "In at 1.99 Å (4 O), In at 2.12 Å (5 O), In at 2.13 Å (6 O)", "moved_from_there_Å": 0.65, "initial-state_shift_in_r²SCAN_eV": 0.22, "of_which_the_change_from_the_perfect_film_eV": 0.53, "shift_with_the_hole_eV": {"r²SCAN": 0.01, "LAK": 0.03, "HSE06": 0.02}}, {"line": "In 3d of atom 39", "is": "a metal with a share of the trapped electrons", "neighbours": "O at 2.12, 2.13, 2.27 and 2.38 Å; nearest metal Ga at 2.76 Å", "from_the_defect_Å": 1.62, "in_the_perfect_film": "O at 2.07, 2.09, 2.10, 2.12 and 2.20 Å; nearest metal Zn at 3.06 Å", "moved_from_there_Å": 0.5, "s_electrons_gained_in_r²SCAN": 0.08, "initial-state_shift_in_r²SCAN_eV": 0.39, "of_which_the_change_from_the_perfect_film_eV": 0.47, "shift_with_the_hole_eV": {"r²SCAN": -0.17, "LAK": -0.18, "HSE06": -0.21}}, {"line": "Ga 2p of atom 53", "is": "a metal with a share of the trapped electrons", "neighbours": "O at 1.83, 1.86 and 1.86 Å; nearest metal In at 2.76 Å", "from_the_defect_Å": 1.73, "in_the_perfect_film": "O at 1.81, 1.84, 1.84 and 1.87 Å; nearest metal Zn at 2.92 Å", "moved_from_there_Å": 0.18, "s_electrons_gained_in_r²SCAN": 0.06, "initial-state_shift_in_r²SCAN_eV": 0.22, "of_which_the_change_from_the_perfect_film_eV": 0.4, "shift_with_the_hole_eV": {"r²SCAN": -0.37, "LAK": -0.41, "HSE06": -0.38}}], "other_atoms_within_4_Å": {"columns": "the atom (and its neighbours), its distance from the defect in Å, its initial-state shift in r²SCAN, and the change in that from the perfect film, in eV", "rows": ["In 12 (4 O, was 5 O) 2.24 0.56 0.38", "O 127 (Ga2Zn) 2.64 0.49 0.19", "O 118 (In3Zn) 2.74 -0.10 -0.17", "O 129 (In3) 2.81 0.45 0.23", "O 154 (InGaZn) 3.06 -0.27 -0.02", "O 82 (InGaZn) 3.07 -0.19 -0.07", "In 17 (4 O) 3.08 0.10 0.16", "O 90 (In3) 3.28 -0.39 -0.10", "O 126 (In3Zn) 3.29 0.10 -0.29", "O 140 (In4) 3.41 -0.01 -0.13", "Zn 57 (4 O) 3.46 -0.21 -0.15", "In 40 (5 O) 3.52 0.02 0.15", "Ga 47 (4 O) 3.60 0.26 0.08", "O 164 (In2Ga) 3.65 0.22 0.01", "O 72 (In2Ga) 3.71 0.21 0.06", "Zn 56 (4 O) 3.88 -0.37 -0.05", "O 146 (In2GaZn) 3.95 0.49 0.07", "O 79 (InGa2) 3.96 0.76 -0.01"]}, "initial-state_shifts_in_r²SCAN_of_the_cell's_97_O": {"mean_change_from_the_perfect_film_of_the_13_within_4_Å_eV": 0.02, "greatest_eV": {"here": 0.76, "at_the_same_sites_in_the_perfect_film": 0.77}, "number_over_+0.8_eV": {"here": 0, "at_the_same_sites_in_the_perfect_film": 0}}, "mean_seconds_for_one_hole_on_16_vCPUs,_with_the_last_two_starting_from_r²SCAN's_orbitals": {"the start in PBEsol": 257, "r²SCAN": 422, "LAK": 612, "HSE06": 2876}, "run_times": ["r²SCAN ground state, with core levels and field gradients, in VASP, 2 runs (167 to 168 atoms): 889 to 988 s each on 16 vCPUs (Intel Xeon).", "single points with a core hole in r²SCAN, then LAK, then HSE06, in VASP, 3 runs (167 atoms): 3,529 to 4,874 s each on 16 vCPUs (AMD EPYC).", "LAK ground state, with core levels and field gradients, in VASP (167 atoms): 1,118 s on 16 vCPUs (Intel Xeon).", "HSE06 ground state, with core levels and field gradients, in VASP (167 atoms): 4,966 s on 16 vCPUs (AMD EPYC)."]}